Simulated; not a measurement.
{"series": "on α-cristobalite SiO₂(101) with 4.9 single silanols per nm²: first AlMe₃ monomer binds at O–H and loses Me as CH₄; then H₂O replaces the grafted group's Me with OH, releasing CH₄ (twice); and in this step ZrL₄ binds at the grafted group's O–H and loses L as HL", "what_changes": "the ligand L", "about": "These values are gathered from the members' own records, and the series may have further members that aren't given here. A pair of members is compared in the methods that have both. The methods disagree on it if two put it in opposite orders, each by more than any stated margin, and it's otherwise too close to tell if one is within that margin. Signs are counted likewise. A percentage is null where the mean size is within the margin. Agreement between methods doesn't show that they're right.", "quantities": [{"quantity": "the largest rise on the whole way from the reactants to the products, any desorption included, in eV", "methods_and_checks": [{"for": ["Cl"], "about": "Plane-wave PAW DFT on slabs in VASP 6.6.1, with no zero-point terms. A learned potential proposed the structures, r²SCAN+rVV10 converged them, and any other method is a single point on those. This sort of step missed our check against measurements. Against 4 measured apparent activation energies, of silanes with silica's OH and of water with Al–CH₃, with zero-point terms added, r²SCAN+rVV10 was off by 0.27 eV on average (31% of their mean size), and too low in 2. On the same structures the error was 0.26 eV (30%) in HSE06-D3(BJ), 0.28 eV (33%) in rev-vdW-DF2, 0.48 eV (56%) in RPBE. Of 5 differences over 0.3 eV between those cases, r²SCAN+rVV10 had the right sign in 3, and was off by 0.45 eV (55%) on average. One reference was measured in supercritical CO₂, and one is our slope through two measured rates. No barrier of a metal precursor, or on a nitride, was checked. As a rough test of energies, one molecule's ligand exchanges in r²SCAN+rVV10 released this share of a whole cycle's measured heat, which includes the film's condensation: 72% for Al₂O₃. These checks, and any counts of repeated searches, are from calculations in our DFT code, another code. On our DFT code's structures for 81 cases, VASP's barriers and energies differed from that code's by a mean 0.016 eV in r²SCAN+rVV10 (1.4% of their mean size), by 0.009 eV or less in HSE06-D3(BJ) and RPBE (under 1%), and by 0.031 eV in rev-vdW-DF2 (3%). In the 38 quickest of 64 cases that were repeated whole, r²SCAN+rVV10's values differed by a median 0.013 eV (1%). But three of those searches ended with another path or site, and had values up to fourfold, or 1.5 eV, apart. RPBE has no dispersion term, so can put a state that dispersion binds, as it does a large adsorbed molecule, far too high. The methods' agreement is therefore also counted without it."}, {"for": ["NMe₂"], "about": "Plane-wave PAW DFT on slabs in VASP 6.6.1, with no zero-point terms. A learned potential proposed the structures, r²SCAN+rVV10 converged them, and any other method is a single point on those. This sort of step missed our check against measurements. Against 4 measured apparent activation energies, of silanes with silica's OH and of water with Al–CH₃, with zero-point terms added, r²SCAN+rVV10 was off by 0.27 eV on average (31% of their mean size), and too low in 2. On the same structures the error was 0.26 eV (30%) in HSE06-D3(BJ), 0.28 eV (33%) in rev-vdW-DF2, 0.48 eV (56%) in RPBE. Of 5 differences over 0.3 eV between those cases, r²SCAN+rVV10 had the right sign in 3, and was off by 0.45 eV (55%) on average. One reference was measured in supercritical CO₂, and one is our slope through two measured rates. No barrier of a metal precursor, or on a nitride, was checked. As a rough test of energies, one molecule's ligand exchanges in r²SCAN+rVV10 released this share of a whole cycle's measured heat, which includes the film's condensation: 72% for Al₂O₃. These checks, and any counts of repeated searches, are from calculations in our DFT code, another code. On our DFT code's structures for 81 cases, VASP's barriers and energies differed from that code's by a mean 0.016 eV in r²SCAN+rVV10 (1.4% of their mean size), by 0.009 eV or less in HSE06-D3(BJ) and RPBE (under 1%), and by 0.031 eV in rev-vdW-DF2 (3%). In the 38 quickest of 64 cases that were repeated whole, r²SCAN+rVV10's values differed by a median 0.013 eV (1%). But three of those searches ended with another path or site, and had values up to fourfold, or 1.5 eV, apart. RPBE has no dispersion term, so can put a state that dispersion binds, as it does a large adsorbed molecule, far too high. The methods' agreement is therefore also counted without it. A value “on a cluster” is a hybrid's on the slab, corrected to the named method on a cluster that is cut from it, and so isn't independent of that hybrid's."}], "members": [{"member": "Cl", "note": "Its own record lists a doubt. It counts from a metastable hydroxide, unlike some other steps on grafted hydroxides, so a difference from those can be that of their forms. In such a lowest product the bridging O usually keeps an H, and the graft can gain a further bond to the surface, which the value includes.", "r²SCAN+rVV10": 1.3, "HSE06-D3(BJ)": 1.19, "rev-vdW-DF2": 1.17, "RPBE": 0.82}, {"member": "NMe₂", "note": "Its own record lists a doubt. Its largest rise ends at a product far above its lowest. It counts from a metastable hydroxide, unlike some other steps on grafted hydroxides, so a difference from those can be that of their forms. In such a lowest product the bridging O usually keeps an H, and the graft can gain a further bond to the surface, which the value includes.", "r²SCAN+rVV10": 1.83, "HSE06-D3(BJ)": 1.77, "rev-vdW-DF2": 1.72, "RPBE": 0.75, "ωB97M-V on a cluster": 1.86}], "agreement": {"margin": 0.03, "all methods but RPBE and ωB97M-V on a cluster": {"on_each_member's_sign": {"agree": 2, "disagree": 0}, "on_each_pair's_order": {"agree": 1, "disagree": 0}}, "all methods": {"on_each_member's_sign": {"agree": 2, "disagree": 0}, "on_each_pair's_order": {"agree": 0, "disagree": 1}}, "HSE06-D3(BJ) against r²SCAN+rVV10": {"on_each_member's_sign": {"agree": 2, "disagree": 0}, "on_each_pair's_order": {"agree": 1, "disagree": 0}, "mean_difference": -0.085, "mean_absolute_difference_as_percent_of_the_mean_size": 5.4, "mean_absolute_difference_in_changes_between_members_as_percent_of_their_mean_size": 9.4}, "rev-vdW-DF2 against r²SCAN+rVV10": {"on_each_member's_sign": {"agree": 2, "disagree": 0}, "on_each_pair's_order": {"agree": 1, "disagree": 0}, "mean_difference": -0.12, "mean_absolute_difference_as_percent_of_the_mean_size": 7.7, "mean_absolute_difference_in_changes_between_members_as_percent_of_their_mean_size": 3.8}, "RPBE against r²SCAN+rVV10": {"on_each_member's_sign": {"agree": 2, "disagree": 0}, "on_each_pair's_order": {"agree": 0, "disagree": 1}, "mean_difference": -0.78, "mean_absolute_difference_as_percent_of_the_mean_size": 49.8, "mean_absolute_difference_in_changes_between_members_as_percent_of_their_mean_size": 113.2}}}, {"quantity": "the adsorption energy, in eV", "methods_and_checks": [{"for": ["Cl"], "about": "Plane-wave PAW DFT on slabs in VASP 6.6.1, with no zero-point terms. A learned potential proposed the structures, r²SCAN+rVV10 converged them, and any other method is a single point on those. This sort of step missed our check against measurements. Against 4 measured apparent activation energies, of silanes with silica's OH and of water with Al–CH₃, with zero-point terms added, r²SCAN+rVV10 was off by 0.27 eV on average (31% of their mean size), and too low in 2. On the same structures the error was 0.26 eV (30%) in HSE06-D3(BJ), 0.28 eV (33%) in rev-vdW-DF2, 0.48 eV (56%) in RPBE. Of 5 differences over 0.3 eV between those cases, r²SCAN+rVV10 had the right sign in 3, and was off by 0.45 eV (55%) on average. One reference was measured in supercritical CO₂, and one is our slope through two measured rates. No barrier of a metal precursor, or on a nitride, was checked. As a rough test of energies, one molecule's ligand exchanges in r²SCAN+rVV10 released this share of a whole cycle's measured heat, which includes the film's condensation: 72% for Al₂O₃. These checks, and any counts of repeated searches, are from calculations in our DFT code, another code. On our DFT code's structures for 81 cases, VASP's barriers and energies differed from that code's by a mean 0.016 eV in r²SCAN+rVV10 (1.4% of their mean size), by 0.009 eV or less in HSE06-D3(BJ) and RPBE (under 1%), and by 0.031 eV in rev-vdW-DF2 (3%). In the 38 quickest of 64 cases that were repeated whole, r²SCAN+rVV10's values differed by a median 0.013 eV (1%). But three of those searches ended with another path or site, and had values up to fourfold, or 1.5 eV, apart. RPBE has no dispersion term, so can put a state that dispersion binds, as it does a large adsorbed molecule, far too high. The methods' agreement is therefore also counted without it."}, {"for": ["NMe₂"], "about": "Plane-wave PAW DFT on slabs in VASP 6.6.1, with no zero-point terms. A learned potential proposed the structures, r²SCAN+rVV10 converged them, and any other method is a single point on those. This sort of step missed our check against measurements. Against 4 measured apparent activation energies, of silanes with silica's OH and of water with Al–CH₃, with zero-point terms added, r²SCAN+rVV10 was off by 0.27 eV on average (31% of their mean size), and too low in 2. On the same structures the error was 0.26 eV (30%) in HSE06-D3(BJ), 0.28 eV (33%) in rev-vdW-DF2, 0.48 eV (56%) in RPBE. Of 5 differences over 0.3 eV between those cases, r²SCAN+rVV10 had the right sign in 3, and was off by 0.45 eV (55%) on average. One reference was measured in supercritical CO₂, and one is our slope through two measured rates. No barrier of a metal precursor, or on a nitride, was checked. As a rough test of energies, one molecule's ligand exchanges in r²SCAN+rVV10 released this share of a whole cycle's measured heat, which includes the film's condensation: 72% for Al₂O₃. These checks, and any counts of repeated searches, are from calculations in our DFT code, another code. On our DFT code's structures for 81 cases, VASP's barriers and energies differed from that code's by a mean 0.016 eV in r²SCAN+rVV10 (1.4% of their mean size), by 0.009 eV or less in HSE06-D3(BJ) and RPBE (under 1%), and by 0.031 eV in rev-vdW-DF2 (3%). In the 38 quickest of 64 cases that were repeated whole, r²SCAN+rVV10's values differed by a median 0.013 eV (1%). But three of those searches ended with another path or site, and had values up to fourfold, or 1.5 eV, apart. RPBE has no dispersion term, so can put a state that dispersion binds, as it does a large adsorbed molecule, far too high. The methods' agreement is therefore also counted without it. A value “on a cluster” is a hybrid's on the slab, corrected to the named method on a cluster that is cut from it, and so isn't independent of that hybrid's."}], "members": [{"member": "Cl", "note": "Its own record lists a doubt. It counts from a metastable hydroxide, unlike some other steps on grafted hydroxides, so a difference from those can be that of their forms. In such a lowest product the bridging O usually keeps an H, and the graft can gain a further bond to the surface, which the value includes.", "r²SCAN+rVV10": -1.79, "HSE06-D3(BJ)": -1.81, "rev-vdW-DF2": -1.57, "RPBE": -0.38}, {"member": "NMe₂", "note": "Its own record lists a doubt. In its adsorbed state a bond of the surface's own has already changed. Its largest rise ends at a product far above its lowest. It counts from a metastable hydroxide, unlike some other steps on grafted hydroxides, so a difference from those can be that of their forms. In such a lowest product the bridging O usually keeps an H, and the graft can gain a further bond to the surface, which the value includes.", "r²SCAN+rVV10": -2.27, "HSE06-D3(BJ)": -2.31, "rev-vdW-DF2": -2.06, "RPBE": -0.55, "ωB97M-V on a cluster": -2.38}], "agreement": {"margin": 0.03, "all methods but RPBE and ωB97M-V on a cluster": {"on_each_member's_sign": {"agree": 2, "disagree": 0}, "on_each_pair's_order": {"agree": 1, "disagree": 0}}, "all methods": {"on_each_member's_sign": {"agree": 2, "disagree": 0}, "on_each_pair's_order": {"agree": 1, "disagree": 0}}, "HSE06-D3(BJ) against r²SCAN+rVV10": {"on_each_member's_sign": {"agree": 2, "disagree": 0}, "on_each_pair's_order": {"agree": 1, "disagree": 0}, "mean_difference": -0.03, "mean_absolute_difference_as_percent_of_the_mean_size": 1.5, "mean_absolute_difference_in_changes_between_members_as_percent_of_their_mean_size": 4.2}, "rev-vdW-DF2 against r²SCAN+rVV10": {"on_each_member's_sign": {"agree": 2, "disagree": 0}, "on_each_pair's_order": {"agree": 1, "disagree": 0}, "mean_difference": 0.215, "mean_absolute_difference_as_percent_of_the_mean_size": 10.6, "mean_absolute_difference_in_changes_between_members_as_percent_of_their_mean_size": 2.1}, "RPBE against r²SCAN+rVV10": {"on_each_member's_sign": {"agree": 2, "disagree": 0}, "on_each_pair's_order": {"agree": 1, "disagree": 0}, "mean_difference": 1.56, "mean_absolute_difference_as_percent_of_the_mean_size": 77.1, "mean_absolute_difference_in_changes_between_members_as_percent_of_their_mean_size": 64.6}}}, {"quantity": "the reaction energy, in eV", "methods_and_checks": [{"for": ["Cl"], "about": "Plane-wave PAW DFT on slabs in VASP 6.6.1, with no zero-point terms. A learned potential proposed the structures, r²SCAN+rVV10 converged them, and any other method is a single point on those. This sort of step missed our check against measurements. Against 4 measured apparent activation energies, of silanes with silica's OH and of water with Al–CH₃, with zero-point terms added, r²SCAN+rVV10 was off by 0.27 eV on average (31% of their mean size), and too low in 2. On the same structures the error was 0.26 eV (30%) in HSE06-D3(BJ), 0.28 eV (33%) in rev-vdW-DF2, 0.48 eV (56%) in RPBE. Of 5 differences over 0.3 eV between those cases, r²SCAN+rVV10 had the right sign in 3, and was off by 0.45 eV (55%) on average. One reference was measured in supercritical CO₂, and one is our slope through two measured rates. No barrier of a metal precursor, or on a nitride, was checked. As a rough test of energies, one molecule's ligand exchanges in r²SCAN+rVV10 released this share of a whole cycle's measured heat, which includes the film's condensation: 72% for Al₂O₃. These checks, and any counts of repeated searches, are from calculations in our DFT code, another code. On our DFT code's structures for 81 cases, VASP's barriers and energies differed from that code's by a mean 0.016 eV in r²SCAN+rVV10 (1.4% of their mean size), by 0.009 eV or less in HSE06-D3(BJ) and RPBE (under 1%), and by 0.031 eV in rev-vdW-DF2 (3%). In the 38 quickest of 64 cases that were repeated whole, r²SCAN+rVV10's values differed by a median 0.013 eV (1%). But three of those searches ended with another path or site, and had values up to fourfold, or 1.5 eV, apart. RPBE has no dispersion term, so can put a state that dispersion binds, as it does a large adsorbed molecule, far too high. The methods' agreement is therefore also counted without it."}, {"for": ["NMe₂"], "about": "Plane-wave PAW DFT on slabs in VASP 6.6.1, with no zero-point terms. A learned potential proposed the structures, r²SCAN+rVV10 converged them, and any other method is a single point on those. This sort of step missed our check against measurements. Against 4 measured apparent activation energies, of silanes with silica's OH and of water with Al–CH₃, with zero-point terms added, r²SCAN+rVV10 was off by 0.27 eV on average (31% of their mean size), and too low in 2. On the same structures the error was 0.26 eV (30%) in HSE06-D3(BJ), 0.28 eV (33%) in rev-vdW-DF2, 0.48 eV (56%) in RPBE. Of 5 differences over 0.3 eV between those cases, r²SCAN+rVV10 had the right sign in 3, and was off by 0.45 eV (55%) on average. One reference was measured in supercritical CO₂, and one is our slope through two measured rates. No barrier of a metal precursor, or on a nitride, was checked. As a rough test of energies, one molecule's ligand exchanges in r²SCAN+rVV10 released this share of a whole cycle's measured heat, which includes the film's condensation: 72% for Al₂O₃. These checks, and any counts of repeated searches, are from calculations in our DFT code, another code. On our DFT code's structures for 81 cases, VASP's barriers and energies differed from that code's by a mean 0.016 eV in r²SCAN+rVV10 (1.4% of their mean size), by 0.009 eV or less in HSE06-D3(BJ) and RPBE (under 1%), and by 0.031 eV in rev-vdW-DF2 (3%). In the 38 quickest of 64 cases that were repeated whole, r²SCAN+rVV10's values differed by a median 0.013 eV (1%). But three of those searches ended with another path or site, and had values up to fourfold, or 1.5 eV, apart. RPBE has no dispersion term, so can put a state that dispersion binds, as it does a large adsorbed molecule, far too high. The methods' agreement is therefore also counted without it. A value “on a cluster” is a hybrid's on the slab, corrected to the named method on a cluster that is cut from it, and so isn't independent of that hybrid's."}], "members": [{"member": "Cl", "note": "Its own record lists a doubt. It counts from a metastable hydroxide, unlike some other steps on grafted hydroxides, so a difference from those can be that of their forms. In such a lowest product the bridging O usually keeps an H, and the graft can gain a further bond to the surface, which the value includes.", "r²SCAN+rVV10": -0.98, "HSE06-D3(BJ)": -1.02, "rev-vdW-DF2": -0.86, "RPBE": -0.53}, {"member": "NMe₂", "note": "Its own record lists a doubt. Its largest rise ends at a product far above its lowest. It counts from a metastable hydroxide, unlike some other steps on grafted hydroxides, so a difference from those can be that of their forms. In such a lowest product the bridging O usually keeps an H, and the graft can gain a further bond to the surface, which the value includes.", "r²SCAN+rVV10": -2.2, "HSE06-D3(BJ)": -2.21, "rev-vdW-DF2": -2.0, "RPBE": -1.01}], "agreement": {"margin": 0.03, "all methods but RPBE": {"on_each_member's_sign": {"agree": 2, "disagree": 0}, "on_each_pair's_order": {"agree": 1, "disagree": 0}}, "all methods": {"on_each_member's_sign": {"agree": 2, "disagree": 0}, "on_each_pair's_order": {"agree": 1, "disagree": 0}}, "HSE06-D3(BJ) against r²SCAN+rVV10": {"on_each_member's_sign": {"agree": 2, "disagree": 0}, "on_each_pair's_order": {"agree": 1, "disagree": 0}, "mean_difference": -0.025, "mean_absolute_difference_as_percent_of_the_mean_size": 1.6, "mean_absolute_difference_in_changes_between_members_as_percent_of_their_mean_size": 2.5}, "rev-vdW-DF2 against r²SCAN+rVV10": {"on_each_member's_sign": {"agree": 2, "disagree": 0}, "on_each_pair's_order": {"agree": 1, "disagree": 0}, "mean_difference": 0.16, "mean_absolute_difference_as_percent_of_the_mean_size": 10.1, "mean_absolute_difference_in_changes_between_members_as_percent_of_their_mean_size": 6.6}, "RPBE against r²SCAN+rVV10": {"on_each_member's_sign": {"agree": 2, "disagree": 0}, "on_each_pair's_order": {"agree": 1, "disagree": 0}, "mean_difference": 0.82, "mean_absolute_difference_as_percent_of_the_mean_size": 51.6, "mean_absolute_difference_in_changes_between_members_as_percent_of_their_mean_size": 60.7}}}]}